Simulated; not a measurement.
{"formula": "RbCl", "space_group": "Fm-3m", "property": "the optical frequencies, with the atoms that move in each", "method": {"name": "lattice dynamics at Γ, starting from the crystal as relaxed in optB86b-vdW", "program": "VASP 6.6.1", "run_in": "optB86b-vdW", "as_run": ["VASP calculated the vibrations at Γ from displacements in optB86b-vdW, for the relaxed crystal."], "in_general": "The harmonic frequencies at the zone centre of the primitive cell are calculated in the ground state's own method and magnetic order, for a metal or an insulator. They leave out the longitudinal shift, anharmonicity and the rest of the zone, so they can't show that a crystal is stable. Against 15 or more crystals' measurements, r²SCAN's and HSE06's highest frequency was typically 2 or 3% off, more if soft. Our DFT code gives the force constants, or VASP the forces on displaced atoms, from which our own scripts take them. The scripts impose the crystal's symmetry and the acoustic sum rule, and find the modes."}, "notes": ["VASP calculated the vibrations at Γ from displacements in optB86b-vdW, for the relaxed crystal."], "values": {"lowest_optical_vibration_at_Γ_in_cm⁻¹": 123, "highest_vibration_at_Γ_without_the_longitudinal_shift_in_cm⁻¹": 123}, "structure": {"cell": {"a": 6.557}, "sites": [["Rb", "4a", 0, 0, 0], ["Cl", "4b", 0.5, 0.5, 0.5]], "relaxed_in": "optB86b-vdW", "starting_structure": "a measured one from the Crystallography Open Database"}, "notes_on_the_results": {"notes": ["Optical vibrations at Γ in cm⁻¹: 123 (×3). Its kinetic energy is 71% Cl and 29% Rb. In a polar crystal these are the transverse frequencies.", "Each element's frequency in cm⁻¹, if one of its atoms moved in every primitive cell, all in step, with the other atoms held, as a root mean square over sites and directions: Rb 67 and Cl 104. The root mean square of all the frequencies at Γ, with the three acoustic ones as zero, is 87 cm⁻¹."]}, "run_times": {"this_calculation": ["VASP, optB86b-vdW forces in one displaced cell for Γ phonons, 2 runs (2 atoms, 5×5×5 k-mesh): 20 to 24 s each on 16 vCPUs."]}}